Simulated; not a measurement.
{"formula": "Na2BaCeCl8", "space_group": "P2/m", "property": "spin–orbit splittings at the band edges", "method": {"name": "r²SCAN with spin–orbit coupling", "program": "dft", "known_error": "In our tests on 11 semiconductors with no atom heavier than tellurium, r²SCAN's split-off energies were typically 5% under the measured ones (in Carrier and Wei, arXiv:cond-mat/0403409), while its gaps are usually too narrow, and its spin splittings have had only one test against measurement (Sakano et al., arXiv:1205.3005)."}, "notes": ["The bands, and so the gap, were made self-consistent with spin–orbit coupling, with no atom moved.", "The crystal has an inversion, which with time reversal keeps every level twofold, so no band's spins are split.", "Coordinates of k are in the reciprocal axes of the conventional cell."], "caution": "The crystal's structure or ground state is in some doubt; see the notes after the results.", "values": {"r²SCAN_gap_without_the_coupling_eV": 0.53, "r²SCAN_gap_with_the_coupling_eV": 0.44, "valence_top_at": "Γ", "conduction_bottom_at": "zone-boundary point k = (0.5, 0.5, −0.5)", "valence_spin_splitting_meV": 0, "valence_spin_splitting_coefficient_α_eV_Å": 0, "conduction_spin_splitting_meV": 0, "conduction_spin_splitting_coefficient_α_eV_Å": 0}, "structure": {"cell": {"a": 6.915, "b": 9.596, "c": 4.899, "beta": 94.64}, "sites": [["Na", "2i", 0, 0.2369, 0], ["Ba", "1g", 0.5, 0, 0.5], ["Ce", "1h", 0.5, 0.5, 0.5], ["Cl", "2m", 0.2365, 0, 0.9692], ["Cl", "2n", 0.2748, 0.5, 0.9866], ["Cl", "4o", 0.2542, 0.2803, 0.4873]], "relaxed_in": "r²SCAN+rVV10", "starting_structure": "a calculated one from the Alexandria database"}, "ground_state": {"method": "r²SCAN+rVV10", "program": "dft", "energy_above_hull_meV_per_atom": 65, "magnetic_order": "none"}, "notes_on_the_results": {"notes": ["Without the coupling, the conduction edge at the zone-boundary point k = (0, 0, 0.5) has three levels within 142 meV. With it, the second pair of levels there lies 105 meV higher than the first, and the third 264 meV higher. The closest fit to one threefold level has a split-off energy of 188 meV, with the reverse of the coupling's sign in p orbitals. That doesn't count as a value, since they may be unrelated f levels of Ce.", "Without the coupling, the valence edge isn't a threefold level that lies clear of the other bands, so it gets no split-off energy.", "The remaining notes are on the crystal's structure and ground state.", "The crystal's relaxation moved far from the starting structure.", "At its size, the gap in r²SCAN+rVV10 is typically 20 to 40% too narrow, by our tests, and can be under half the real one."]}, "run_times": {"this_property": ["r²SCAN single point, 2 runs (12 atoms): 13 s (36 k-points) and 29 s (120 k-points) on 4 vCPUs (Intel Xeon).", "r²SCAN single point with band energies, 2 runs (12 atoms, 84 k-points): 7 s (bands at 30 k-points) and 12 s (bands at 135 k-points) on 16 vCPUs (Intel Xeon).", "r²SCAN+SOC single point with band energies (12 atoms, 48 k-points, with a search for the band edges over many further k-points): 15 s on 16 vCPUs (Intel Xeon).", "Together these used 12 vCPU-minutes."]}}